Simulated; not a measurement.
{"formula": "Y2Pt2S7", "space_group": "Fd-3m", "property": "effective masses", "method": {"name": "r²SCAN without spin–orbit coupling or phonons, as the bare bands' conductivity masses, averaged over each edge's carriers at 300 K", "program": "The DFT code and BoltzTraP2 26.3.1"}, "notes": ["The distance to the next band is the least at one k-point, among the states within 0.1 eV of the edge.", "Spin–orbit coupling splits a degenerate valence top, and in our tests on nine cubic crystals made the holes' density-of-states mass 1.8 times lighter."], "caution": "Some of these results are doubtful; see the notes after them.", "values": {"electron_mass_mₑ": 0.46, "electron_density_of_states_mass_mₑ": 0.84, "effective_density_of_conduction_states_at_300_K_per_cm3": 1.9e+19, "conduction_bottom_at": "Γ", "distance_to_the_next_conduction_band_eV": 0.0, "hole_mass_mₑ": 0.79, "hole_density_of_states_mass_mₑ": 2.4, "effective_density_of_valence_states_at_300_K_per_cm3": 9.2e+19, "valence_top_at": "X", "distance_to_the_next_valence_band_eV": 0.0}, "structure": {"origin_choice": 2, "cell": {"a": 12.171}, "sites": [["Y", "16c", 0, 0, 0], ["Pt", "16d", 0.5, 0.5, 0.5], ["S", "8a", 0.125, 0.125, 0.125], ["S", "48f", 0.4141, 0.125, 0.125]], "relaxed_in": "r²SCAN", "starting_structure": "a calculated one from the Materials Project"}, "ground_state": {"method": "r²SCAN", "program": "dft", "energy_above_hull_meV_per_atom": 82, "magnetic_order": "none"}, "notes_on_the_results": {"notes": ["Two bands meet at the conduction bottom, to within 5 meV.", "Two bands meet at the valence top, to within 5 meV.", "The gap of these bands, 0.55 eV, is well under HSE06's with spin–orbit coupling, 1.06, so their edges may be other states than the real ones, or have other shapes.", "The remaining notes are on the crystal's structure and ground state.", "At its size, the gap in r²SCAN is typically 20 to 40% too narrow, by our tests, and can be under half the real one."], "on_the_method": {"known_error": "These bands' gap is far from HSE06's, which our tests don't cover, and a light band's mass can then be off by a factor of two or more."}}, "run_times": {"this_property": ["r²SCAN single point with band energies (22 atoms, 4×4×4 k-mesh, bands at 10 k-points): 17 s on 4 vCPUs (AMD EPYC).", "r²SCAN single point with band energies, 5 runs (22 atoms, 4×4×4 k-mesh): from 14 s (bands at 60 k-points) to 37 s (bands at 320 k-points) on 16 vCPUs (AMD EPYC), summing to 2.0 min.", "BoltzTraP2, band interpolation and Boltzmann transport (22 atoms, 5 bands, 213 irreducible k-points): 7 s on 4 vCPUs (AMD EPYC).", "Together these used 34 vCPU-minutes."]}}